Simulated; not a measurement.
{"material": "P6₃/mmc Be(0001) on P6₃/mmc Re(0001)", "family": "joints between two conductors", "design": {"substrate": "Re", "film": "Be", "fit": 1}, "method": "One abrupt interface between two stoichiometric slabs in vacuum, at 0 K, with the film strained to the substrate. Indices are on the axes of each space group's standard setting. Each crystal was relaxed beforehand in r²SCAN+rVV10 in VASP. The learned potential PET-MAD ranked its faces and endings, and with D3 chose the arrangement, and but for magnetic metals and some other magnets set the film's thinning and inner displacements and each slab's far face, which DFT holds as they are. r²SCAN+rVV10 in our DFT code (PAW, 480 eV, dipole correction) relaxed up to 6 Å on each side of the interface, and the same atoms of each slab alone, for up to three pairs of endings. The values are those of the pair with the highest work of separation less the cost of its two cuts, which is the potential's less what the bare slabs gain in DFT.", "check_against_measurements": {"summary": "The works were compared with published values for 30 pairs. The 6 pairs of solid elements, whose values rest on estimated surface energies, were 0.27 J/m² off (root mean square), but the 24 of a metal on a carbide, nitride or boride, mostly measured as liquid drops and then raised by 28% (the median by which the solid metals' calculated surface energies exceed their liquids' measured surface tensions), were 1.3 J/m² too high on average, and their differences hardly beat predicting none (1.15 against 1.26 J/m²). The work functions of 41 faces, nearly all of elements, were 0.31 eV off, and 0.11 eV too low on average. Works between other compounds, and the distance, are unchecked. About a fifth of the library was added after this comparison: most of its magnets, ordered alloys and semimetals, every crystal of over 24 atoms, and those with Pr, Nd or a noble gas.", "properties": {"work of separation": {"bar": "missed, with an error in a change of 1.18 J/m², against a bar of 0.45 and 1.44 for predicting no change", "least_change_taken_as_resolved": "1.45 J/m²"}, "contact potential": {"bar": "missed, with an error in a change of 0.41 eV, against a bar of 0.30 and 0.82 for predicting no change", "least_change_taken_as_resolved": "0.45 eV"}}}, "warnings": ["Nothing tests how far the two crystals would react in time, or whether this interface could be grown. Other faces, endings or oxygen contents can give very different values."], "substrate": {"formula": "Re", "space_group": "P6_3/mmc", "lattice_lengths_A": [2.751, 2.751, 4.448], "face": "(0001)", "cells_in_the_ending": 1, "outer_planes_before_relaxing": "Re, Re at 2.2 Å", "bare_work_function_eV": 5.09}, "film": {"formula": "Be", "space_group": "P6_3/mmc", "lattice_lengths_A": [2.261, 2.261, 3.574], "face": "(0001)", "cells_in_the_ending": 1, "outer_planes_before_relaxing": "Be, Be at 1.8 Å", "note": "The lattice lengths are the unstrained crystal's, and the bare levels the strained film's.", "bare_work_function_eV": 5.41}, "fit": "13 cells of Be(0001) on 9 of Re(0001), with [2-750] along [11-20], in 59.0 Å² and 132 atoms; the film is strained by +1.2% and +1.2% in the plane and +0.1% along its normal", "values": {"work_of_separation_J_per_m2": 4.83, "shortest_distance_across_A": 2.15, "contact_potential_eV": 0.32}, "standard_errors": {}, "definitions": {"work_of_separation_J_per_m2": "The energy to part the interface into two relaxed slabs, with the film still strained.", "shortest_distance_across_A": "The shortest distance between an atom of the substrate and one of the film.", "contact_potential_eV": "The film's work function less the substrate's, on the bare faces that join."}, "search": ["the learned potential PET-MAD, with D3's dispersion, relaxed 32 placings, and has a work of separation of 5.13 J/m² for this one", "Re ends, before relaxing and in one cell of its face, in Re, Re at 2.2 Å", "Be ends, before relaxing and in one cell of its face, in Be, Be at 1.8 Å"], "other_endings": [], "bonding": "shortest distance across 2.15 Å (Be–Re, the film's atom first); contacts within 1.17 times their covalent radii and 0.7 Å of both atoms' shortest: Be–Re 62.7 per nm² at 2.15–2.76 Å", "structure": {"cell_A": [[8.253, 0.0, 0.0], [-4.126, 7.147, 0.0], [0.0, 0.0, 35.84]], "symbols": "Re Re Re Re Re Re Re Re Re Re Re Re Re Re Re Re Re Re Re Re Re Re Re Re Re Re Re Re Re Re Re Re Re Re Re Re Re Re Re Re Re Re Re Re Re Re Re Re Re Re Re Re Re Re Be Be Be Be Be Be Be Be Be Be Be Be Be Be Be Be Be Be Be Be Be Be Be Be Be Be Be Be Be Be Be Be Be Be Be Be Be Be Be Be Be Be Be Be Be Be Be Be Be Be Be Be Be Be Be Be Be Be Be Be Be Be Be Be Be Be Be Be Be Be Be Be Be Be Be Be Be Be", "substrate_atoms": 54, "positions_from_the_learned_potential_A": [[-0.0, 1.59, 6.89], [1.38, 0.79, 9.01], [0.0, 1.59, 11.27], [1.38, 0.79, 13.5], [0.03, 1.58, 15.79], [1.38, 0.79, 18.25], [-1.38, 3.97, 6.89], [-0.0, 3.18, 9.01], [-1.38, 3.97, 11.27], [0.01, 3.16, 13.49], [-1.36, 3.98, 15.68], [0.03, 3.22, 17.92], [-2.75, 6.35, 6.89], [-1.38, 5.56, 9.01], [-2.75, 6.35, 11.27], [-1.39, 5.57, 13.49], [-2.76, 6.38, 15.79], [-1.38, 5.48, 17.92], [2.75, 1.59, 6.89], [4.13, 0.79, 9.01], [2.75, 1.59, 11.27], [4.11, 0.8, 13.49], [2.74, 1.57, 15.79], [4.16, 0.74, 17.92], [1.38, 3.97, 6.89], [2.75, 3.18, 9.01], [1.38, 3.97, 11.27], [2.75, 3.16, 13.49], [1.39, 3.96, 15.73], [2.82, 3.2, 17.92], [-0.0, 6.35, 6.89], [1.38, 5.56, 9.01], [0.0, 6.35, 11.27], [1.38, 5.56, 13.49], [-0.02, 6.35, 15.73], [1.38, 5.55, 17.83], [5.5, 1.59, 6.89], [6.88, 0.79, 9.01], [5.5, 1.59, 11.27], [6.89, 0.8, 13.49], [5.5, 1.57, 15.68], [6.83, 0.83, 17.92], [4.13, 3.97, 6.89], [5.5, 3.18, 9.01], [4.13, 3.97, 11.27], [5.5, 3.18, 13.48], [4.11, 3.98, 15.68], [5.51, 3.17, 17.81], [2.75, 6.35, 6.89], [4.13, 5.56, 9.01], [2.75, 6.35, 11.27], [4.14, 5.57, 13.49], [2.76, 6.37, 15.73], [4.08, 5.56, 17.92], [6.14, 0.59, 28.95], [5.82, 1.88, 27.12], [6.14, 0.6, 25.34], [5.82, 1.87, 23.55], [6.19, 0.59, 21.73], [5.67, 1.87, 19.87], [4.55, 2.24, 28.95], [4.23, 3.53, 27.12], [4.55, 2.25, 25.34], [4.23, 3.54, 23.54], [4.55, 2.28, 21.77], [4.3, 3.69, 19.87], [3.92, 0.04, 28.95], [3.6, 1.33, 27.12], [3.92, 0.05, 25.34], [3.62, 1.34, 23.57], [3.96, 0.12, 21.76], [3.36, 1.65, 19.94], [2.96, 3.89, 28.95], [2.65, 5.18, 27.12], [2.97, 3.9, 25.34], [2.64, 5.18, 23.55], [2.93, 3.86, 21.73], [2.61, 5.06, 19.86], [2.33, 1.69, 28.95], [2.01, 2.98, 27.12], [2.33, 1.7, 25.34], [2.0, 3.01, 23.57], [2.33, 1.74, 21.9], [1.65, 2.86, 19.89], [-2.43, 6.64, 28.95], [1.38, 0.78, 27.12], [-2.43, 6.65, 25.34], [1.38, 0.78, 23.6], [-2.39, 6.63, 21.89], [1.38, 0.79, 20.43], [1.38, 5.54, 28.95], [1.06, 6.83, 27.12], [1.38, 5.55, 25.34], [1.07, 6.82, 23.55], [1.38, 5.55, 21.71], [1.19, 6.86, 19.86], [0.74, 3.34, 28.95], [0.42, 4.63, 27.12], [0.74, 3.35, 25.34], [0.43, 4.64, 23.55], [0.67, 3.36, 21.76], [0.34, 4.73, 19.86], [0.11, 1.14, 28.95], [-0.21, 2.43, 27.12], [0.11, 1.15, 25.34], [-0.22, 2.44, 23.57], [0.07, 1.13, 21.89], [-0.35, 2.07, 19.93], [3.6, 6.09, 28.95], [7.41, 0.23, 27.12], [3.6, 6.1, 25.34], [7.39, 0.21, 23.57], [3.63, 6.03, 21.76], [3.57, 7.13, 19.9], [-0.85, 4.99, 28.95], [-1.16, 6.28, 27.12], [-0.84, 5.0, 25.34], [-1.13, 6.28, 23.57], [-0.86, 5.05, 21.73], [-1.08, 6.66, 19.89], [-1.48, 2.79, 28.95], [-1.8, 4.08, 27.12], [-1.48, 2.8, 25.34], [-1.79, 4.08, 23.54], [-1.51, 2.78, 21.77], [-1.69, 3.96, 19.87], [5.19, 4.44, 28.95], [4.87, 5.73, 27.12], [5.19, 4.45, 25.34], [4.87, 5.71, 23.57], [5.22, 4.43, 21.77], [-2.99, 5.79, 19.94]], "relaxed_positions_A": [[-0.0, 1.59, 6.89], [1.38, 0.79, 9.01], [0.0, 1.59, 11.27], [1.38, 0.79, 13.42], [0.04, 1.57, 15.77], [1.4, 0.78, 18.3], [-1.38, 3.97, 6.89], [0.0, 3.18, 9.01], [-1.38, 3.97, 11.27], [0.02, 3.16, 13.46], [-1.35, 3.96, 15.72], [0.06, 3.18, 17.87], [-2.75, 6.35, 6.89], [-1.38, 5.56, 9.01], [-2.75, 6.35, 11.27], [-1.37, 5.56, 13.46], [-2.74, 6.37, 15.79], [-1.36, 5.49, 17.88], [2.75, 1.59, 6.89], [4.13, 0.79, 9.01], [2.75, 1.59, 11.27], [4.13, 0.79, 13.45], [2.76, 1.56, 15.79], [4.15, 0.74, 17.87], [1.38, 3.97, 6.89], [2.75, 3.18, 9.01], [1.38, 3.97, 11.27], [2.76, 3.16, 13.45], [1.41, 3.96, 15.73], [2.83, 3.18, 17.89], [-0.0, 6.35, 6.89], [1.38, 5.56, 9.01], [0.0, 6.35, 11.27], [1.39, 5.55, 13.44], [0.01, 6.33, 15.74], [1.41, 5.55, 17.82], [5.5, 1.59, 6.89], [6.88, 0.79, 9.01], [5.5, 1.59, 11.27], [6.89, 0.8, 13.45], [5.52, 1.57, 15.72], [6.88, 0.82, 17.86], [4.13, 3.97, 6.89], [5.5, 3.18, 9.01], [4.13, 3.97, 11.27], [5.51, 3.17, 13.44], [4.14, 3.96, 15.71], [5.52, 3.16, 17.79], [2.75, 6.35, 6.89], [4.13, 5.56, 9.01], [2.75, 6.35, 11.27], [4.14, 5.56, 13.46], [2.77, 6.35, 15.73], [4.12, 5.56, 17.89], [6.16, 0.59, 29.0], [5.84, 1.88, 27.18], [6.16, 0.59, 25.39], [5.85, 1.87, 23.58], [6.22, 0.57, 21.73], [5.71, 1.85, 19.85], [4.57, 2.24, 29.0], [4.25, 3.53, 27.18], [4.57, 2.24, 25.39], [4.25, 3.54, 23.59], [4.58, 2.27, 21.79], [4.32, 3.67, 19.86], [3.94, 0.04, 29.0], [3.62, 1.33, 27.18], [3.94, 0.04, 25.39], [3.64, 1.34, 23.61], [3.99, 0.12, 21.76], [3.39, 1.62, 19.94], [2.98, 3.89, 29.0], [2.67, 5.18, 27.18], [2.99, 3.89, 25.39], [2.66, 5.17, 23.58], [2.95, 3.84, 21.73], [2.63, 5.05, 19.84], [2.35, 1.69, 29.0], [2.03, 2.98, 27.18], [2.35, 1.69, 25.39], [2.02, 3.01, 23.61], [2.35, 1.72, 21.93], [1.69, 2.88, 19.89], [-2.41, 6.64, 29.0], [1.4, 0.78, 27.18], [-2.41, 6.64, 25.39], [1.4, 0.78, 23.65], [-2.37, 6.63, 21.93], [1.39, 0.78, 20.45], [1.4, 5.54, 29.0], [1.08, 6.83, 27.18], [1.4, 5.54, 25.39], [1.09, 6.82, 23.58], [1.41, 5.54, 21.7], [1.19, 6.85, 19.83], [0.76, 3.34, 29.0], [0.44, 4.63, 27.18], [0.76, 3.34, 25.39], [0.45, 4.64, 23.58], [0.69, 3.34, 21.77], [0.37, 4.71, 19.83], [0.13, 1.14, 29.0], [-0.19, 2.43, 27.18], [0.13, 1.14, 25.39], [-0.19, 2.45, 23.61], [0.1, 1.12, 21.93], [-0.32, 2.09, 19.94], [3.62, 6.09, 29.0], [7.43, 0.23, 27.18], [3.62, 6.09, 25.39], [7.41, 0.2, 23.61], [3.67, 6.01, 21.76], [3.54, 7.12, 19.88], [-0.83, 4.99, 29.0], [-1.14, 6.28, 27.18], [-0.82, 4.99, 25.39], [-1.12, 6.28, 23.61], [-0.83, 5.06, 21.72], [-1.06, 6.62, 19.89], [-1.46, 2.79, 29.0], [-1.78, 4.08, 27.18], [-1.46, 2.79, 25.39], [-1.77, 4.09, 23.58], [-1.48, 2.78, 21.78], [-1.69, 3.96, 19.85], [5.21, 4.44, 29.0], [4.89, 5.73, 27.18], [5.21, 4.44, 25.39], [4.88, 5.72, 23.61], [5.24, 4.43, 21.78], [-3.01, 5.78, 19.95]], "largest_force_eV_per_A": 0.01}, "run_times": ["structure search with the learned potential PET-MAD and D3 (132 atoms): 261 s on 16 vCPUs (AMD EPYC).", "r²SCAN+rVV10 relaxation of a slab in our DFT code, 3 runs (54 to 132 atoms): 43 to 393 s each on 16 vCPUs (AMD EPYC, Intel Xeon).", "r²SCAN+rVV10 single point of a slab in our DFT code, 3 runs (54 to 132 atoms): 28 to 400 s each on 16 vCPUs (AMD EPYC, Intel Xeon)."]}